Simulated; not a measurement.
{"formula": "Pr3Tl5", "space_group": "Cmcm", "property": "surface energy and work function", "of": {"face": "(1 1 0)", "termination": "Tl, with Tl at 0.43 Å and 2 Pr at 1.25 Å beneath it as cut"}, "method": {"name": "r²SCAN on a slab", "program": "our DFT code", "known_error": "In our r²SCAN tests, work functions were 0.2 eV too low on average and up to 0.7 (37 faces of 16 crystals), and five elements' mean surface energies within 21% of measurement; compounds' are untested."}, "notes": ["The surface stress is rough: in our test on one face of a metal, it went from 0.8 to 1.9 N/m with the mesh and the thickness.", "The cut parts a slightly buckled plane of atoms, and a face that ends in the whole plane can have very different values.", "The cut breaks 22.5 Pr–Tl (3.21 to 3.64 Å) and 2.8 Tl–Tl (3.47 Å) bonds per nm², for the two new faces together.", "The slab is bare and stoichiometric. A learned potential (PET-OMat) chose its cut and starting positions, from which r²SCAN relaxed it. A reconstruction may have been missed, and no other thickness was tried.", "The values leave out spin–orbit coupling.", "The remaining notes are on the crystal's structure and ground state.", "Pr is calculated as trivalent, with its 4f electrons held in the core, so their moment and levels are left out. Its PAW file is pslibrary's, regenerated with an added f projector that was set by agreement with VASP.", "The ground state's values with spin–orbit coupling are our DFT code's without it, plus the changes that VASP finds in r²SCAN, since our DFT code can't add it with our PAW files that hold 4f electrons in the core."], "structure": {"cell": {"a": 10.343, "b": 8.395, "c": 10.699}, "sites": [["Pr", "4c", 0, 0.1284, 0.25], ["Pr", "8e", 0.2971, 0, 0], ["Tl", "4c", 0, 0.5112, 0.25], ["Tl", "8f", 0, 0.1923, 0.5444], ["Tl", "8g", 0.215, 0.7928, 0.25]], "relaxed_in": "r²SCAN", "starting_structure": "a calculated one from the Materials Project", "slab": {"atoms": 32, "thickness_A": 13.0, "surface_cell": {"a": 6.66, "b": 10.7, "gamma": 90.0}}}, "values": {"surface_energy_J_per_m2": 0.83, "work_function_eV": 3.5, "tensile_surface_stress_averaged_over_directions_N_per_m": 0.4, "outer_atoms_move_out_from_slab_middle_A": {"Tl": 0.04}}, "ground_state": {"method": "r²SCAN", "program": "our DFT code", "energy_above_hull_meV_per_atom": 0, "magnetic_order_without_4f_moments": "none"}, "notes_on_the_results": {"notes": ["Another cut of this face gives 0.81 J/m²."]}, "run_times": {"this_property": ["The learned potential PET-OMat, first guess at the structure, which DFT may not use (16 atoms): 8 s on 4 vCPUs (Intel Xeon).", "The learned potential PET-OMat, screening and relaxations of candidate slabs, 3 runs (at most 112 atoms): from 39 s (1 face) to 5.6 min (13 faces) on 16 vCPUs (AMD EPYC), summing to 7.3 min.", "Our DFT code, r²SCAN relaxation in a fixed cell, 6 runs (cell with vacuum): from 26 s (16 atoms, 36 k-points, 5 steps) to 1.9 min (32 atoms, 18 k-points, 9 steps) on 16 vCPUs (AMD EPYC), summing to 8.1 min.", "Our DFT code, r²SCAN single point, 10 runs: from 24 s (16 atoms, 567 k-points) to 81 s (32 atoms, 45 k-points, cell with vacuum) on 16 vCPUs (AMD EPYC), summing to 8.9 min.", "Together these used 6.5 vCPU-hours.", "These runs were for 6 cuts of its faces together."]}}